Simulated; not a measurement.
{"formula": "LiAgCeBr6", "space_group": "P-31c", "property": "relaxed structure and formation energy", "method": {"name": "r²SCAN+rVV10", "program": "dft", "known_error": "On compounds with a large volume per atom in our tests, it missed measured formation enthalpies by 0.06 eV per atom and volumes by 1.7% on average. Its competing phases and elements may have used any of our builds. Put on one zero, their energies agreed within 0.13 meV per atom in nine of ten, but about one magnetic run in fifty ended in another state."}, "notes": ["A learned potential took the relaxation's first steps, and DFT finished it. No distortion of lower symmetry was looked for, except any that an order of spins or orbitals brings, so the crystal may be unstable against one.", "The hull is built from a list of measured and predicted phases of these elements, in the same method. Most of those were relaxed by a learned potential and then loosely by DFT, which in a few left the potential's cell as it was.", "In our tests the cohesive energies of 22 transition metals missed by 0.4 eV per atom on average, and a compound carries its elements' errors in proportion.", "The formation energy is relative to bcc Li, fcc Ag, fcc Ce and solid Br₂.", "Our list of phases has no other structure of this formula, so none was compared.", "r²SCAN leaves the 4f electron of trivalent Ce at the Fermi level, which can make an insulator a metal. A partly filled 4f shell has several states in r²SCAN, and a calculation can end in one that is up to 0.1 eV per atom above the lowest.", "r²SCAN+rVV10 puts Cu's and Ag's filled d levels too high, so such a compound's gap is typically 1 to 2 eV too narrow, and can close."], "caution": "Some of these results are doubtful; see the notes after them.", "values": {"formation_energy_eV_per_atom": -1.454, "energy_above_hull_meV_per_atom": 10, "cohesive_energy_eV_per_atom": 3.46, "band_gap_eV": 0.89, "gap_is_direct": true, "least_direct_gap_eV": 0.89, "density_g_per_cm3": 4.72, "volume_Å3_per_atom": 28.68, "magnetic_order": "none", "dimensions_of_bonding": 3, "is_polar": false, "nearest_neighbours_Å": {"Li–Br": 2.72, "Ce–Br": 2.79, "Ag–Br": 2.83}, "neighbours": {"Li": "6 Br at 2.72 Å [LiBr₆ octahedron]", "Ag": "6 Br at 2.83 Å [AgBr₆ octahedron]", "Ce": "6 Br at 2.79 Å [CeBr₆ octahedron]", "Br": "1 Li at 2.72 Å, 1 Ce at 2.79 Å and 1 Ag at 2.83 Å"}, "shortest_distances_of_other_pairs_Å": {"Li–Ce": 3.97}, "lowest_mixture_of_other_formulas": [{"formula": "Li2CeBr6", "space_group": "P-31c", "share_of_atoms": 0.5, "formation_energy_eV_per_atom": -1.749, "structure_is_by_analogy": true}, {"formula": "Ag3Br4", "space_group": "C2/m", "share_of_atoms": 0.259, "formation_energy_eV_per_atom": -0.397, "structure_is_by_analogy": true}, {"formula": "CeBr3", "space_group": "P6_3/m", "share_of_atoms": 0.148, "formation_energy_eV_per_atom": -2.185, "structure_is_from": "the Materials Project"}, {"formula": "CeBr4", "space_group": "I4_1/a", "share_of_atoms": 0.093, "formation_energy_eV_per_atom": -1.754, "structure_is_by_analogy": true}], "energy_above_that_mixture_meV_per_atom": 10}, "structure": {"cell": {"a": 6.87, "c": 12.632}, "sites": [["Li", "2c", "1/3", "2/3", 0.25], ["Ag", "2b", 0, 0, 0], ["Ce", "2d", "2/3", "1/3", 0.25], ["Br", "12i", 0.0074, 0.3462, 0.125]], "relaxed_in": "r²SCAN+rVV10", "before_relaxation": {"source": "a calculated one from the Alexandria database", "space_group": "P-31c", "cell": {"a": 6.991, "c": 12.918}, "sites": [["Li", "2c", "1/3", "2/3", 0.25], ["Ag", "2b", 0, 0, 0], ["Ce", "2d", "2/3", "1/3", 0.25], ["Br", "12i", 0.0035, 0.3446, 0.1272]]}}, "notes_on_the_results": {"notes": ["Through its 6 Br, Li shares edges with 3 Ce, and corners with 6 Ag. Through its 6 Br, Ag shares corners with 6 Li and 6 Ce. Through its 6 Br, Ce shares edges with 3 Li, and corners with 6 Ag.", "No moments survive from a start with parallel spins.", "The band gap is direct, at M.", "Its Ce comes out tetravalent, with no moment, which is doubtful in a compound without N, O, F or Cl: in our tests Ce was trivalent in all 30 such compounds that had a gap and a measured structure, though most of their formulas ask for that. So the real crystal, if it exists, may have moments on Ce, and then a narrower gap or none, whatever the method's usual error."]}, "run_times": {"relaxation_and_ground_state": ["The learned potential PET-MAD, first guess at the structure, which DFT may not use (18 atoms): 9 s on 4 vCPUs (AMD EPYC).", "r²SCAN+rVV10 single point, 2 runs (18 atoms): 23 s (75 k-points) and 36 s (32 k-points, spin-polarised) on 4 vCPUs (Intel Xeon).", "r²SCAN+rVV10 single point (18 atoms, 96 k-points): 17 s on 16 vCPUs (Intel Xeon).", "r²SCAN+rVV10 relaxation (18 atoms, 48 k-points, 5 steps): 12 s on 16 vCPUs (Intel Xeon).", "r²SCAN+rVV10 single point with band energies, 2 runs (18 atoms, 48 k-points): 9 s (bands at 12 k-points) and 15 s (bands at 52 k-points) on 16 vCPUs (Intel Xeon).", "Together these used 19 vCPU-minutes."]}}